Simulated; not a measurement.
{"formula": "Na2Cu2NpTe4", "space_group": "P-1", "property": "magnetic ground state among collinear orders", "method": {"name": "r²SCAN+rVV10", "program": "dft", "known_error": "On compounds of Ce, Yb and the actinides in our tests, it told rightly whether a magnet has a net moment or is an antiferromagnet in 29 of 41, and gave moments to 30 of 43 that have no magnetic order."}, "notes": ["The moments are spins alone, and a site's is that within a sphere whose radius is about 0.4 of its atom's shortest bond.", "A label such as Te1 counts that element's sites, in the structure's order.", "The values with spin–orbit coupling rest on a further run, with no atom moved and the spins started along c. All the others leave it out. A small change in an actinide's spin doesn't show that the coupling matters little.", "A partly filled 5f shell has several states in r²SCAN, and a calculation can end in one that is up to 0.1 eV per atom above the lowest, with another gap and another ranking of the magnetic orders. An order of the 5f electrons can distort a crystal far more here than it really does: in our tests it strained a cubic one by 3.5%.", "The moments on neptunium are the spins alone, without the orbital moment, which opposes the spin and is usually as large or larger. The real moments on neptunium, and their order, may be quite different, or they may vanish."], "caution": "Some of these results are doubtful; see the notes after them.", "values": {"magnetic_order": "antiferromagnetic", "kind_of_order_is_decided_in_this_method": true, "net_moment_μB_per_formula_unit": 0.0, "site_moments_μB": {"Np": [3.37, -3.37], "Te1": [0.04, -0.04]}, "with_spin_orbit": {"sizes_of_spin_moments_μB": {"Np": 3.17}}, "without_it_on_the_same_k_points": {"sizes_of_spin_moments_μB": {"Np": 3.37}}}, "structure": {"cell": {"a": 4.288, "b": 7.871, "c": 8.105, "alpha": 112.48, "beta": 95, "gamma": 101.51}, "sites": [["Na", "2i", 0.1704, 0.2712, 0.5522], ["Cu", "2i", 0.3689, 0.6357, 0.0068], ["Np", "1a", 0, 0, 0], ["Te", "2i", 0.1896, 0.4299, 0.201], ["Te", "2i", 0.4623, 0.0207, 0.7401]], "relaxed_in": "r²SCAN+rVV10", "starting_structure": "a calculated one from the Alexandria database"}, "ground_state": {"method": "r²SCAN+rVV10", "program": "dft", "energy_above_hull_meV_per_atom": 21}, "notes_on_the_results": {"notes": ["By their coarse meshes of k-points, the list's energies can be several meV off.", "The crystal's relaxation began in space group C2/m with 9 atoms in the primitive cell, and didn't keep that symmetry.", "Spins are opposed in all of the Np–Np pairs at 4.29 Å. The spins form alternating (1 0 −1) layers, 3.9 Å apart.", "This is the lowest state found from 12 collinear starts. The list's distances and energies, per Np, are from rougher runs with fewer k-points, on one structure from earlier in the search, far from the final one. With the two compared states relaxed and with the full k-points, this state lies 6.3 meV per Np below parallel spins. The list leaves out further states, from +11.8 up. In the list, the states at −4.4 and 0 are metals.", "The ground state's band edges weren't searched for again with spin–orbit coupling, so its gap with that may be too wide.", "In r²SCAN+rVV10, a gap as narrow as this crystal's is often half the real one, or less."]}}